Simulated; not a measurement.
{"formula": "CaScB12", "space_group": "P4/mmm", "property": "Bader charges", "method": {"name": "r²SCAN, with Bader's analysis of the density", "program": "our DFT code", "known_error": "In our tests on over 100 crystals, our DFT code's and VASP's mean charges of an element differed by 0.01 e in the median, and by about 0.3 e at most, in perchlorates, where our DFT code's match a calculation with all the electrons."}, "notes": ["Sites are numbered by element in the order of the structure's list, and are given only where an element's atoms differ by 0.05 e or more.", "A Bader charge is not an oxidation state: in a salt it's usually smaller, and in an alloy it also counts how the atoms share the space.", "Our own script averages the atoms' charges, and gives any maximum of the density on a bond between two like atoms of a non-metal or metalloid to those atoms.", "Electrons between the atoms, as in an electride, count as an atom's unless the density has a maximum there."], "values": {"mean_charges_e": {"Ca": 1.56, "Sc": 1.79, "B": -0.28}, "charges_of_unlike_sites_e": {"B1": -0.24, "B2": -0.32, "B3": -0.28}, "mean_basin_volumes_Å3": {"Ca": 12.9, "Sc": 12.5, "B": 9.3}}, "structure": {"cell": {"a": 4.093, "c": 8.193}, "sites": [["Ca", "1a", 0, 0, 0], ["Sc", "1b", 0, 0, 0.5], ["B", "2h", 0.5, 0.5, 0.1015], ["B", "2h", 0.5, 0.5, 0.4013], ["B", "8t", 0.2, 0.5, 0.2527]], "relaxed_in": "r²SCAN", "starting_structure": "a calculated one from the Alexandria database"}, "ground_state": {"method": "r²SCAN", "program": "our DFT code", "energy_above_hull_meV_per_atom": 70, "magnetic_order": "none"}, "run_times": {"this_property": ["Our DFT code, r²SCAN single point with Bader charges (14 atoms, 648 k-points): 23 s on 4 vCPUs (AMD EPYC)."]}}